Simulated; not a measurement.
{"film": "amorphous InGaZnO₄", "defect": "one added H", "method": "Plane-wave PAW DFT in VASP 6.6.1, with the potentials In_d, Ga_d_GW, Zn, O and H, at 450 eV, in a periodic amorphous cell of about 72 metal atoms, made self-consistent at the one k-point (¼, ¼, ¼). Each run begins with a rough one in PBEsol, which in a charged cell gives a BRMIX warning, as it starts from neutral atoms. Every run is a single point at a structure that r²SCAN relaxed in our DFT code, in a cell that a learned potential had quenched. A defect's structure is a minimum from a search about one site. It needn't be the lowest there, nor its charge the stable one. The cell has one defect for about 100 O, and a uniform background cancels any charge. Its O are matched to the perfect film's by the least movement, which also names any vacant site, and a distance from the defect is from the nearest of that site and its H. The O K edge is the absorption of X-rays by one O's 1s electron, in the dipole approximation, as the mean of three polarisations. The cell is made self-consistent, without spin, with a whole 1s electron or half of one taken from that O and from the cell, in the meta-GGA r²SCAN or LAK. With that density held, the empty levels are found at four special k-points. A line's energy is its level, plus the cost in total energy of the whole hole in the same functional, plus one constant for each method, which puts crystalline ZnO's highest peak at 537.6 eV, the median of seven published spectra, which span 1.1 eV. Lines are Gaussians, 1 eV wide at half height, and there are no vibrations or excitations of a second electron. Everything is for 528 to 548 eV. The edge is where the cross-section first reaches 0.25 Mb, the mean energy is weighted by it, and a peak is a maximum that stands out by 3% of the highest. An initial-state shift is the depth of r²SCAN's 1s level with no hole, less the mean in the perfect cell. For that, the levels of the half of the atoms that lie furthest from the defect are aligned with the perfect cell's. The O is the hydroxyl's, or at a vacancy the one within 4 Å whose level the vacancy changes most, up or down. It's compared with the O at the same site of the perfect film. A film's spectrum would be the mean over all its O. The initial-state shifts aren't corrected for the charged defect's periodic images or background. In, Ga and Zn count as bonded to O within 2.65, 2.35 and 2.5 Å, and to H within 2.45, 2.2 and 2.25, and H to O within 1.3.", "film's_making": "The film is modelled by 8 cubic, periodic and stoichiometric cells of 168 atoms, with no surface and no hydrogen of their own. A learned potential cooled each from a melt, at 10 K/ps from 1,900 to 700 K, at no pressure. r²SCAN relaxed the cells to zero pressure, though a cube keeps a shear stress of about 1 GPa, and aged them: it put a vacancy (neutral, and +2) or a proton at each O, or a hydride beside each metal atom, relaxed, undid that and relaxed again, and kept any form that was over 0.04 eV lower with no O–O or metal–metal bond. A wider search can still find lower ones. A sputtered or ALD film isn't made so, and its structure may differ.", "known_errors": "At three sites in r²SCAN with a whole hole, a 3×3×3 mesh in place of the four k-points changed the cross-section by 1% on average, and moved the edge and peaks by at most 0.1 eV, though a faint peak can come or go. No larger cell was tried, and no second code has repeated a spectrum.", "lab_check": "Six measured peaks of crystalline β-Ga₂O₃, In₂O₃ and Mg(OH)₂ were compared with our nearest ones. On the scale that we had fixed beforehand, from the highest peaks of ZnO and MgO, r²SCAN's with a whole hole were 1.0 eV off on average, or 30% of the peaks' spacing, which misses our bar of 15%. That matched different peaks of MgO, so after seeing the spectra we set the scale here on ZnO alone. On it the miss is 0.5 eV (15%) with a whole hole in either functional, which is no fresh test. Half a hole does as well on the oxides, but gives no separate first peak in the hydroxide. The heights weren't checked, and we found no measured spectrum of a film like these or of a defect.", "series": "O K edges: added H atoms in amorphous InGaZnO₄", "cell": {"name": "cell 3, site 151", "atoms_with_no_defect": "In24 Ga24 Zn24 O96", "side_Å": 12.92, "film's_density_g/cm³": 5.84}, "charge": "+1", "hydrogen_is": "a hydroxyl", "atoms_within_4_Å_of_the_defect_or_described_below,_by_their_numbers_in_this_cell,_xyz_in_Å": "H 168: 0.00 0.00 0.00; O 163: -0.70 -0.51 0.47; O 133: 1.09 0.83 -1.26; Ga 25: -1.62 -1.43 -0.97; O 148: -0.08 2.19 1.13; O 123: 2.07 -1.23 0.87; Ga 41: 2.46 -0.34 -0.78; In 9: -1.63 1.09 1.85; In 1: 0.46 -1.55 2.25; In 7: -0.07 2.64 -0.89; O 130: -2.62 -0.15 -1.82; O 125: -0.58 -2.77 -1.56; O 151: -0.68 0.00 3.29; Ga 40: 1.11 1.01 -3.15; Ga 27: 1.53 2.59 1.93; O 165: -3.17 -1.81 0.05; O 146: 2.51 -1.59 -2.12; O 92: 0.02 -0.33 -3.66; O 116: 2.00 1.14 2.92; O 131: -3.54 0.88 0.90; O 135: -2.19 3.16 -0.66; O 101: -0.87 -3.13 2.26; O 158: 2.45 3.11 0.40", "O": "atom 163", "is": "a hydroxyl's O", "neighbours_(and_how_many_O_each_metal_has)": "Ga at 1.95 Å (4 O), In at 2.31 Å (5 O), In at 2.37 Å (5 O); H at 0.983 Å", "from_the_defect_Å": 0.98, "in_the_perfect_film": "Ga at 1.84 Å (4 O), In at 2.11 Å (5 O), In at 2.14 Å (5 O)", "moved_from_there_Å": 0.16, "initial-state_shift_in_r²SCAN_eV": 1.31, "of_which_the_change_from_the_perfect_film_eV": 1.68, "absorption_in_the_perfect_film": {"cross-section_in_Mb_at_every_0.5_eV_from_528_eV": {"r²SCAN, whole hole": "0.00 0.00 0.00 0.00 0.01 0.03 0.09 0.25 0.51 0.67 0.69 0.66 0.59 0.56 0.59 0.63 0.70 0.78 0.87 0.90 0.89 0.89 0.85 0.75 0.62 0.51 0.45 0.42 0.43 0.45 0.45 0.48 0.49 0.40 0.32 0.30 0.29 0.28 0.27 0.26 0.27", "r²SCAN, half a hole": "0.00 0.00 0.00 0.00 0.02 0.07 0.15 0.33 0.52 0.60 0.62 0.61 0.60 0.61 0.62 0.63 0.69 0.80 0.92 0.95 0.98 1.07 1.12 1.03 0.87 0.72 0.60 0.55 0.55 0.55 0.60 0.65 0.58 0.46 0.40 0.38 0.36 0.34 0.32 0.32 0.32", "LAK, whole hole": "0.00 0.00 0.00 0.00 0.01 0.03 0.10 0.27 0.52 0.66 0.68 0.65 0.57 0.58 0.62 0.63 0.68 0.77 0.85 0.85 0.82 0.82 0.80 0.71 0.61 0.53 0.46 0.42 0.43 0.45 0.45 0.46 0.47 0.39 0.31 0.29 0.29 0.27 0.26 0.26 0.27"}, "peaks_in_eV_(and_Mb)": {"r²SCAN, whole hole": "533.0 (0.69), 537.4 (0.90), 543.8 (0.49)", "r²SCAN, half a hole": "538.9 (1.12), 543.5 (0.65)", "LAK, whole hole": "533.0 (0.68), 537.2 (0.86), 543.8 (0.47)"}, "edge_eV": {"r²SCAN, whole hole": 531.5, "r²SCAN, half a hole": 531.31, "LAK, whole hole": 531.45}, "mean_energy_eV": {"r²SCAN, whole hole": 538.56, "r²SCAN, half a hole": 538.9, "LAK, whole hole": 538.52}}, "absorption_with_the_defect": {"cross-section_in_Mb_at_every_0.5_eV_from_528_eV": {"r²SCAN, whole hole": "0.00 0.00 0.00 0.00 0.00 0.00 0.00 0.00 0.00 0.01 0.05 0.18 0.44 0.64 0.70 0.70 0.73 0.94 1.12 1.19 1.30 1.36 1.35 1.32 1.09 0.79 0.65 0.57 0.49 0.43 0.37 0.33 0.34 0.37 0.38 0.38 0.38 0.33 0.26 0.24 0.26", "r²SCAN, half a hole": "0.00 0.00 0.00 0.00 0.00 0.00 0.00 0.00 0.01 0.04 0.11 0.26 0.42 0.49 0.50 0.52 0.55 0.63 0.71 0.79 0.94 1.09 1.27 1.56 1.73 1.53 1.25 1.04 0.84 0.66 0.54 0.48 0.46 0.47 0.49 0.52 0.48 0.37 0.31 0.31 0.33", "LAK, whole hole": "0.00 0.00 0.00 0.00 0.00 0.00 0.00 0.00 0.00 0.01 0.04 0.16 0.40 0.62 0.70 0.72 0.74 0.94 1.15 1.20 1.26 1.32 1.30 1.25 1.05 0.78 0.63 0.56 0.49 0.44 0.38 0.34 0.34 0.37 0.40 0.38 0.37 0.33 0.26 0.24 0.26"}, "peaks_in_eV_(and_Mb)": {"r²SCAN, whole hole": "538.4 (1.36), 544.9 (0.38)", "r²SCAN, half a hole": "540.0 (1.73), 545.5 (0.52)", "LAK, whole hole": "538.6 (1.32), 545.0 (0.40)"}, "edge_eV": {"r²SCAN, whole hole": 533.65, "r²SCAN, half a hole": 533.48, "LAK, whole hole": 533.71}, "mean_energy_eV": {"r²SCAN, whole hole": 539.43, "r²SCAN, half a hole": 540.17, "LAK, whole hole": 539.45}}, "change_from_the_perfect_film_eV": {"edge": {"r²SCAN, whole hole": 2.15, "r²SCAN, half a hole": 2.18, "LAK, whole hole": 2.26}, "mean energy": {"r²SCAN, whole hole": 0.87, "r²SCAN, half a hole": 1.28, "LAK, whole hole": 0.93}}, "run_times": ["r²SCAN ground state, with core levels and field gradients, in VASP, 2 runs (168 to 169 atoms): 440 to 903 s each on 16 vCPUs (AMD EPYC).", "r²SCAN single point with a core hole, and its absorption at that density, in VASP, 2 runs (168 to 169 atoms): 2,678 to 2,829 s each on 16 vCPUs (AMD EPYC).", "r²SCAN single point with half a core hole, and its absorption at that density, in VASP, 2 runs (168 to 169 atoms): 1,878 to 3,502 s each on 16 vCPUs (AMD EPYC, Intel Xeon).", "LAK single point with a core hole, and its absorption at that density, in VASP, 2 runs (168 to 169 atoms): 2,025 to 2,471 s each on 16 vCPUs (AMD EPYC).", "LAK ground state, with core levels and field gradients, in VASP, 2 runs (168 to 169 atoms): 636 to 649 s each on 16 vCPUs (Intel Xeon)."]}